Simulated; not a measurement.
{"formula": "Sr3YCoO6", "space_group": "R-3c", "property": "refractive index and optical absorption", "method": {"name": "r²SCAN+U by independent particles, moved to HSE06's gap, without excitons, local fields, phonons or spin–orbit coupling", "program": "dft"}, "notes": ["The onsets share the error of HSE06's gap. In our tests on eight compounds of Cr, Fe, Co or Ni without moments, HSE06's gap was always wider than the measured one, by 0.5 to 2.3 eV, about as much as it lay above plain r²SCAN's.", "The remaining notes are on the crystal's structure and ground state.", "In a compound of low-spin Fe, Co or Ni without moments, the gap in r²SCAN+U can be too wide as well as too narrow."], "caution": "Some of these results are doubtful; see the notes after them.", "values": {"refractive_index_at_long_wavelengths": 1.98, "electronic_permittivity": 3.92, "refractive_index_at_589_nm": 2.03, "refractive_index_at_589_nm_by_polarisation": {"across c": 1.99, "along c": 2.09}, "birefringence_at_long_wavelengths": 0.086, "birefringence_at_589_nm": 0.096, "abbe_number": 29, "onset_of_direct_absorption_at_1_per_μm_eV": 4.55, "onset_above_band_gap_eV": 0.22, "onset_of_direct_absorption_at_10_per_μm_eV": 4.79, "direct_absorption_at_589_nm_per_μm": 0, "efficiency_of_an_ideal_solar_cell_0.5_μm_thick_by_direct_absorption_percent": 0.0}, "structure": {"cell": {"a": 9.689, "c": 11.137}, "sites": [["Sr", "18e", 0.3689, 0, 0.25], ["Y", "6a", 0, 0, 0.25], ["Co", "6b", 0, 0, 0], ["O", "36f", 0.0214, 0.1736, 0.393]], "relaxed_in": "r²SCAN+U (U = 2.3 eV on Co)", "starting_structure": "a guess, made by putting other elements into another crystal's structure, and relaxing or resizing it with learned potentials"}, "ground_state": {"method": "r²SCAN+U", "program": "dft", "energy_above_hull_meV_per_atom": 0, "magnetic_order": "none"}, "notes_on_the_results": {"notes": ["The shift to HSE06's gap, of 1.36 eV, is probably set by d or f levels. It would then be false for the other transitions, and this spectrum far from the real one.", "Every transition is moved up by 1.36 eV, which makes the least direct gap 4.38 eV, as in HSE06. The band gap in HSE06 is 4.33 eV, and without phonons nothing is absorbed between the two.", "The transition across r²SCAN+U's least direct gap, at Γ, is forbidden or nearly so: its Kane energy 2|p|²/m is under 0.01 eV. The first transition at that point whose mean Kane energy is 1 eV or more lies 0.62 eV higher.", "The polarisations' onsets lie close together: their spread, from where one reaches 1 per μm to where all do, is 0.04 eV.", "Up to 11 eV, the mean ε₂, smoothed by 0.1 eV, has peaks of 3.6 at 5.4 eV and 6.0 at 7.3 eV.", "If this gap lies between the filled and the empty d levels of Co, HSE06 may overstate it, since in pyrite it sets such levels over 1 eV farther apart than GW does (Zhang and Jiang, 2021, Front. Chem. 9, 747972). The onsets would then be too high, and the index too low."], "on_the_method": {"known_error": "In our test on pyrite, in which so large a shift was set by d levels, this method put the edge of absorption over 1 eV too high."}}, "run_times": {"this_property": ["HSE06 single point with band energies (22 atoms, 32 k-points, bands at 1 k-point): 18 s on 16 vCPUs (AMD EPYC).", "r²SCAN+U single point with independent-particle optics (22 atoms, 128 k-points, 210 bands, k·p interpolation between the k-points): 2.1 min on 4 vCPUs (AMD EPYC).", "r²SCAN+U single point with independent-particle optics (22 atoms, 128 k-points, 1 k-point for the optics, 85 empty bands): 37 s on 4 vCPUs (AMD EPYC).", "Together these used 16 vCPU-minutes."]}}